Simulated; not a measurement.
{"formula": "RbNaMoO4", "space_group": "P2_1/m", "property": "effective masses", "method": {"name": "r²SCAN without spin–orbit coupling or phonons, as the bare bands' conductivity masses, averaged over each edge's carriers at 300 K", "program": "The DFT code and BoltzTraP2 26.3.1"}, "notes": ["A carrier's mass is the harmonic mean over directions.", "The distance to the next band is the least at one k-point, among the states within 0.1 eV of the edge.", "Values are capped at 50 mₑ. A heavier mass is only rough, and the interpolation's noise can make it far too light.", "Coordinates of k are in the reciprocal axes of the conventional cell.", "The remaining notes are on the crystal's structure and ground state.", "In a wide-gap oxide of Ti, V, Nb, Ta, Mo or W, the gap in r²SCAN is typically 0 to 15% below the measured edge of absorption, by our tests."], "caution": "Some of these results are doubtful; see the notes after them.", "values": {"electron_mass_mₑ": 5.4, "electron_masses_by_direction_mₑ": {"at 17° from a": 3.4, "along b": 6.9, "at 17° from the normal to the ab plane": 8.5}, "electron_density_of_states_mass_mₑ": 4.9, "effective_density_of_conduction_states_at_300_K_per_cm3": 2.7e+20, "conduction_bottom_at": "Γ", "distance_to_the_next_conduction_band_eV": 0.0, "hole_mass_mₑ": 7.4, "hole_masses_by_direction_mₑ": {"along b": 2.6, "along a": "over 50", "normal to the ab plane": "over 50"}, "hole_density_of_states_mass_mₑ": 14, "effective_density_of_valence_states_at_300_K_per_cm3": 1.3e+21, "valence_top_at": "near k = (0.17, 0, 0.05)", "distance_to_the_next_valence_band_eV": 0.0}, "structure": {"cell": {"a": 6.077, "b": 6.172, "c": 7.407, "beta": 106.78}, "sites": [["Rb", "2e", 0.2222, 0.25, 0.4451], ["Na", "2e", 0.3092, 0.25, 0.9691], ["Mo", "2e", 0.7659, 0.25, 0.8419], ["O", "2e", 0.9349, 0.25, 0.6828], ["O", "2e", 0.9541, 0.25, 0.0722], ["O", "4f", 0.4212, 0.5231, 0.1954]], "relaxed_in": "r²SCAN", "starting_structure": "a calculated one from the Alexandria database"}, "ground_state": {"method": "r²SCAN", "program": "dft", "energy_above_hull_meV_per_atom": 57, "magnetic_order": "none"}, "notes_on_the_results": {"notes": ["The valence band comes within 0.02 eV of its top at Γ too.", "Holes, whose edge lies at a point near k = (0.17, 0, 0.05): 2.62 mₑ along b, 52 along a and 190 normal to the ab plane, with a harmonic mean of 7.40. Their band comes within 0.02 eV of that edge at Γ, where the gap counts as direct. Their density-of-states mass, with all bands and valleys, is 14.2 mₑ. At the edge's own wavevector, the next band lies 0.09 eV lower. Among the states within 0.1 eV of the edge, that vertical distance falls to zero."], "on_the_method": {"known_error": "We have no test on bands as narrow as its electrons' and holes', whose masses depend strongly on the functional, and whose real carriers often hop as small polarons."}}, "run_times": {"this_property": ["r²SCAN single point with band energies, 5 runs (14 atoms, 36 k-points): from 9 s (bands at 63 k-points) to 22 s (bands at 320 k-points) on 16 vCPUs (Intel Xeon), summing to 70 s.", "r²SCAN single point with band energies (14 atoms, 36 k-points, bands at 1 k-point): 8 s on 4 vCPUs (Intel Xeon).", "BoltzTraP2, band interpolation and Boltzmann transport (14 atoms, 12 bands, 579 irreducible k-points): 6 s on 4 vCPUs (AMD EPYC).", "Together these used 20 vCPU-minutes."]}}